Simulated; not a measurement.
{"formula": "K5Cl4F", "space_group": "I4/mmm", "property": "band gap", "method": {"name": "HSE06, without phonons or spin–orbit coupling, but for the values that name the coupling", "program": "dft"}, "values": {"band_gap_eV": 6.31, "gap_type": "direct", "valence_top_at": "Γ", "conduction_bottom_at": "Γ", "least_direct_gap_eV": 6.31, "band_gap_with_spin_orbit_eV": 6.27}, "structure": {"cell": {"a": 4.331, "c": 30.168}, "sites": [["K", "2a", 0, 0, 0], ["K", "4e", 0, 0, 0.1997], ["K", "4e", 0, 0, 0.4098], ["Cl", "4e", 0, 0, 0.0978], ["Cl", "4e", 0, 0, 0.3035], ["F", "2b", 0, 0, 0.5]], "relaxed_in": "r²SCAN+rVV10", "starting_structure": "a calculated one from the Alexandria database"}, "ground_state": {"method": "r²SCAN+rVV10", "program": "dft", "energy_above_hull_meV_per_atom": 49, "band_gap_eV": 5.45, "magnetic_order": "none"}, "notes_on_the_results": {"notes": ["The gap with spin–orbit coupling is HSE06's, less the 0.04 eV that the coupling takes from the gap in r²SCAN on this structure."], "on_the_method": {"known_error": "In our tests on 19 halides to which it gave over 6 eV, HSE06 was 2 eV narrower than the measured gap on average."}}, "run_times": {"this_property": ["HSE06 single point with band energies (10 atoms, 25 k-points, bands at 4 k-points): 11 s on 16 vCPUs (Intel Xeon).", "r²SCAN single point, 2 runs (10 atoms): 6 s (49 k-points) and 10 s (144 k-points) on 4 vCPUs (Intel Xeon).", "r²SCAN single point with band energies, 2 runs (10 atoms, 49 k-points): 4 s (bands at 3 k-points) and 15 s (bands at 33 k-points) on 4 vCPUs (Intel Xeon).", "r²SCAN+SOC single point with band energies (10 atoms, 49 k-points, with a search for the band edges over many further k-points): 8 s on 16 vCPUs (Intel Xeon).", "Together these used 7.4 vCPU-minutes.", "Of these, the runs added for a study of the band edges with spin–orbit coupling (methods run: r²SCAN, r²SCAN+SOC) used 4.5 vCPU-minutes.", "A calculation may also rest on runs that weren't added for it."]}}